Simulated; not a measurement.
{"material": "ZnO with Mg on 50% of the cation sites, as a (0001) film at -2% biaxial strain", "series": ["ZnO with n Mg on cation sites, in a cell of 48 formula units, as a film at -2% strain: the number n changes", "ZnO with 24 Mg on cation sites, in a cell of 48 formula units, as a film: the strain changes"], "method": "Plane-wave PAW DFT in our DFT code, with static nuclei, in a neutral periodic cell of 48 formula units, Zn24Mg24O48. Structures were searched with the learned potential PET-MAD, which also proposed the steps, and relaxed on r²SCAN+rVV10's forces at the k-point (¼, ¼, ¼). Values in r²SCAN, PBEsol and LDA are each relaxed again in that functional, on its own lattice, and HSE06's are single points on the r²SCAN+rVV10 structures. Energies, gaps and charges are taken on four k-points that include Γ, after a search for lower electronic states, which also tries spin in the main method, and in the others if the gap is narrow. A gap is between the last filled and the first empty level there, a defect's included. The smooth cutoff is centred at 570 eV, or 510 eV in HSE06. The film is a bulk cell with no surfaces, whose plane is held at this strain from the same composition's stress-free wurtzite phase (positive is tensile). Its height is free. The cations are in one fixed quasi-random arrangement. Coordinations are Hoppe's effective ones, with their weighted bond lengths. The layered structure is the wurtzite's own cell, relaxed with each column's mean buckling held at zero, so it needn't be a minimum. Two cells' levels are lined up by the mean electrostatic potential at their O atoms. There is no vibrational, surface or interface energy.", "known_errors": ["The checks against measurements give mean differences, for r²SCAN+rVV10 unless another method is named. Our marks were set beforehand. A value's is in brackets, and changes between compositions or stresses have to be within 50% of their size, with 80% going the right way.", "The lattice constant a, against AlScN and GaScN films: 0.8% off on 13 values (mark 1%); the changes are 31% off; 9 of 9 go the right way. This met our marks.", "The ratio c/a, against AlScN, AlBN, GaScN and ZnMgO films: 0.9% off on 20 values (mark 1.5%); the changes are 33% off; 12 of 12 go the right way. This met our marks.", "The HSE06 gap, against AlScN, AlBN, AlYN and ZnMgO films: 12% off on 13 values (mark 10%); the changes are 39% off; 7 of 8 go the right way. This missed our marks.", "The dopant's share past which rock salt is lower than wurtzite, against where it first appears in films: 33% off on 4 values (mark 25%). This missed our marks. It's 49% against 35 to 40% in AlScN, 37% against 58% in ZnMgO, and 19% against 30% in AlCrN.", "Other dopants weren't checked, nor the effects of vacancies or strain.", "VASP's r²SCAN+rVV10 differs by 1% on 7 energies (of 339 meV per formula unit on average).", "In undoped crystals, on 33 energies (of 350 meV per formula unit on average), the differences from the RPA are 3% for r²SCAN+rVV10, 5% for r²SCAN, 9% for PBEsol, 6% for LDA and 4% for HSE06.", "A doped cell's stress-free phases are searched twice, the second time harder. So a lower form may remain.", "Another quasi-random arrangement of the dopants changed 36 energies between phases by 5% on average, and 27 meV per formula unit at most."], "changes": {"from": "ZnO with Mg on 50% of the cation sites, as a (0001) film at 0% biaxial strain", "the wurtzite phase's gap, in eV": {"r²SCAN+rVV10": -0.01, "r²SCAN": -0.01, "PBEsol": -0.02, "LDA": -0.01, "HSE06": 0.01, "methods_agree_on_the_sign": "too close to tell"}, "the wurtzite phase's last filled and first empty levels, in eV": {"HSE06": [0.07, 0.07]}}, "phases": {"wurtzite": {"search": "PET-MAD relaxed 17 starts, of which 17 kept this phase, and r²SCAN+rVV10 refined 1.", "r²SCAN+rVV10": {"a_A": 3.182, "c_A": 5.244, "c_over_a": 1.648, "mean_u": 0.3748, "least_and_most_buckling_of_a_column_A": [0.65, 0.66], "volume_per_cation_site_A3": 22.99, "by_element": {"Zn": {"coordination": 4.0, "bond_A": 1.961, "bader_charge_e": 1.27}, "Mg": {"coordination": 4.0, "bond_A": 1.948, "bader_charge_e": 1.73}, "O": {"coordination": 4.0, "bond_A": 1.955, "bader_charge_e": -1.5}}, "mean_stress_in_the_plane_GPa": -4.4}, "r²SCAN": {"a_A": 3.189, "c_A": 5.257}, "PBEsol": {"a_A": 3.19, "c_A": 5.264}, "LDA": {"a_A": 3.151, "c_A": 5.203}, "gap_eV": {"r²SCAN+rVV10": 2.43, "r²SCAN": 2.47, "PBEsol": 1.84, "LDA": 1.97, "HSE06": 3.72}}, "layered hexagonal (held flat)": {"not_found": "In r²SCAN+rVV10 it distorted past our own limit of 0.40 Å rms. It ended 0.83 Å rms from that lattice's sites. That end lies at +92.0 meV per formula unit from the wurtzite phase."}}, "r²SCAN+rVV10_structure_of_the_wurtzite_phase": {"cell_A": [[9.547, 0.0, 0.0], [0.0, 11.024, 0.0], [0.0, 0.0, 10.487]], "fractional_positions": {"Zn": "0.9992 0.9979 0.9996; 0.1687 0.2493 0.9999; 0.0012 0.0006 0.5006; 0.1647 0.2516 0.4999; 0.9999 0.1674 0.7502; 0.1688 0.4164 0.7514; 0.0003 0.6654 0.2484; 0.9994 0.4983 0.5002; 0.0011 0.6669 0.7510; 0.3337 0.1676 0.2508; 0.4994 0.4165 0.2505; 0.5016 0.2506 0.5016; 0.5004 0.9165 0.2502; 0.4979 0.9171 0.7520; 0.8322 0.2494 0.0015; 0.6654 0.0002 0.5008; 0.8334 0.2492 0.5002; 0.6662 0.1673 0.7513; 0.8335 0.4170 0.7508; 0.6649 0.4998 0.0001; 0.8326 0.9153 0.2502; 0.6693 0.5005 0.4997; 0.8331 0.7477 0.5005; 0.6673 0.6674 0.7516", "Mg": "0.9992 0.1654 0.2470; 0.1673 0.4165 0.2486; 0.9997 0.4988 0.9982; 0.1663 0.7498 0.0001; 0.1651 0.9159 0.2509; 0.1652 0.7495 0.5003; 0.1660 0.9172 0.7500; 0.3322 0.0019 0.0005; 0.4998 0.2521 0.9990; 0.3335 0.0012 0.4996; 0.3337 0.1665 0.7490; 0.5020 0.4177 0.7489; 0.3353 0.5006 0.0002; 0.4989 0.7506 0.9993; 0.3339 0.6669 0.2520; 0.3325 0.4999 0.5007; 0.5014 0.7499 0.5009; 0.3321 0.6663 0.7513; 0.6683 0.9994 0.9984; 0.6654 0.1658 0.2496; 0.8328 0.4166 0.2476; 0.8354 0.7498 0.9979; 0.6672 0.6676 0.2489; 0.8330 0.9180 0.7480", "O": "0.0000 0.9991 0.1874; 0.1656 0.2499 0.1878; 0.9999 0.1665 0.4343; 0.1675 0.4176 0.4353; 0.9999 0.0002 0.6881; 0.1673 0.2500 0.6874; 0.0000 0.1663 0.9382; 0.1680 0.4174 0.9393; 0.0001 0.4979 0.1852; 0.1683 0.7501 0.1876; 0.0002 0.6657 0.4368; 0.1681 0.9159 0.4378; 0.0011 0.4996 0.6879; 0.1676 0.7510 0.6875; 0.0010 0.6655 0.9388; 0.1681 0.9160 0.9372; 0.3314 0.9997 0.1878; 0.5006 0.2498 0.1857; 0.3335 0.1675 0.4388; 0.4998 0.4177 0.4388; 0.3315 0.0007 0.6868; 0.4995 0.2512 0.6892; 0.3353 0.1669 0.9357; 0.4992 0.4170 0.9354; 0.3327 0.5011 0.1874; 0.4998 0.7490 0.1870; 0.3335 0.6670 0.4395; 0.4987 0.9161 0.4384; 0.3353 0.5007 0.6876; 0.4988 0.7496 0.6882; 0.3329 0.6668 0.9383; 0.4992 0.9177 0.9401; 0.6667 0.0003 0.1855; 0.8322 0.2494 0.1891; 0.6664 0.1663 0.4360; 0.8337 0.4157 0.4346; 0.6658 0.0002 0.6886; 0.8330 0.2503 0.6871; 0.6652 0.1662 0.9391; 0.8329 0.4164 0.9381; 0.6668 0.5008 0.1881; 0.8332 0.7492 0.1848; 0.6659 0.6671 0.4354; 0.8332 0.9162 0.4384; 0.6676 0.5010 0.6871; 0.8340 0.7510 0.6882; 0.6667 0.6681 0.9395; 0.8325 0.9154 0.9346"}}, "run_times": ["one phase's search with PET-MAD, and its r²SCAN+rVV10 relaxations in our DFT code (96 atoms): 93 s on 4 vCPUs (AMD EPYC).", "one phase's search with PET-MAD, and its r²SCAN+rVV10 relaxations in our DFT code (96 atoms): 87 s on 8 vCPUs (AMD EPYC).", "one phase's r²SCAN+rVV10 relaxations in our DFT code as a clamped film, with starts and steps from PET-MAD (96 atoms): 96 s on 8 vCPUs (AMD EPYC).", "one route's r²SCAN+rVV10 relaxations and elastic bands in our DFT code, with starts and steps from PET-MAD (96 atoms): 599 s on 8 vCPUs (AMD EPYC).", "r²SCAN+rVV10 single points in our DFT code, with a search for lower electronic states and Bader charges (96 atoms): 136 s on 16 vCPUs (AMD EPYC).", "the phases, bands and saddle relaxed again in r²SCAN, in our DFT code, with steps from PET-MAD (96 atoms): 401 s on 8 vCPUs (AMD EPYC).", "r²SCAN single points in our DFT code, with a search for lower electronic states (96 atoms): 123 s on 8 vCPUs (Intel Xeon).", "the phases, bands and saddle relaxed again in PBEsol, in our DFT code, with steps from PET-MAD (96 atoms): 480 s on 8 vCPUs (AMD EPYC).", "PBEsol single points in our DFT code, with a search for lower electronic states (96 atoms): 53 s on 8 vCPUs (AMD EPYC).", "the phases, bands and saddle relaxed again in LDA, in our DFT code, with steps from PET-MAD (96 atoms): 348 s on 8 vCPUs (AMD EPYC).", "LDA single points in our DFT code, with a search for lower electronic states (96 atoms): 73 s on 16 vCPUs (Intel Xeon).", "HSE06 single points in our DFT code, with a search for lower electronic states (96 atoms): 754 s on 16 vCPUs (Intel Xeon)."]}